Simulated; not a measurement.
{"formula": "RbKH2Br4", "space_group": "I422", "property": "electric field gradients and quadrupole couplings", "method": {"name": "r²SCAN+rVV10", "program": "dft", "known_error": "In our tests on 74 crystals, 83 quadrupole couplings of various elements lay typically 10% from the measured ones, and within 25% four times in five, though small ones can be far off."}, "notes": ["The gradients are for atoms at rest. Vzz is the tensor's principal value of largest size. A coupling is the size of eQVzz/h, for the isotope's tabulated quadrupole moment Q (Stone, IAEA, INDC(NDS)-0833, 2021).", "Our tests had no ²H.", "The remaining notes are on the crystal's structure and ground state.", "The gap of a halide in r²SCAN+rVV10 is typically 25 to 35% too narrow, by our tests."], "values": {"sites": {"Rb": {"Vzz_1e21_V_per_m2": 1.19, "asymmetry": 0.0, "isotope": "87Rb", "quadrupole_coupling_size_MHz": 3.86, "highest_NQR_line_MHz": 1.93}, "K": {"Vzz_1e21_V_per_m2": 0.46, "asymmetry": 0.0, "isotope": "39K", "quadrupole_coupling_size_MHz": 0.668, "highest_NQR_line_MHz": 0.334}, "H": {"Vzz_1e21_V_per_m2": 0.49, "asymmetry": 0.03, "isotope": "2H", "quadrupole_coupling_size_MHz": 0.034, "highest_NQR_line_MHz": 0.026}, "Br": {"Vzz_1e21_V_per_m2": 26.5, "asymmetry": 0.1, "Vzz_axis": "at right angles to c (towards a neighbouring H)", "isotope": "79Br", "quadrupole_coupling_size_MHz": 198, "highest_NQR_line_MHz": 99.2}}}, "structure": {"cell": {"a": 7.39, "c": 8.214}, "sites": [["Rb", "2a", 0, 0, 0], ["K", "2b", 0, 0, 0.5], ["H", "4d", 0, 0.5, 0.25], ["Br", "8j", 0.1628, 0.6628, 0.25]], "relaxed_in": "r²SCAN+rVV10", "starting_structure": "a guess, made by putting other elements into another crystal's structure, and relaxing or resizing it with learned potentials"}, "ground_state": {"method": "r²SCAN+rVV10", "program": "dft", "energy_above_hull_meV_per_atom": 3, "magnetic_order": "none"}, "notes_on_the_results": {"notes": ["Among the atoms of Br, Vzz lies along 2 different directions.", "By Löwdin's projections, Br's p orbital along the axis of Vzz holds 1.61 electrons, and the two across it 1.95 each on average. These counts move charge from anions to cations, so they compare only between sites with like neighbours, and to about 0.03 electron. In our tests such counts followed large changes of a gradient, but not always those of about 10%."]}, "run_times": {"this_property": ["r²SCAN+rVV10 single point with electric field gradients (8 atoms, 192 k-points): 23 s on 4 vCPUs (Intel Xeon).", "r²SCAN+rVV10 single point (8 atoms, 192 k-points): 29 s on 4 vCPUs (Intel Xeon).", "Together these used 3.5 vCPU-minutes."]}}